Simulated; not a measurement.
{"formula": "LiMg2RuH7", "space_group": "P6_3/mmc", "property": "Mössbauer parameters", "of": {"nucleus": "99Ru"}, "method": {"name": "r²SCAN", "program": "dft", "known_error": "In our tests its isomer shifts missed 11 measured ones by 0.06 mm/s on average, of a range of 1.9."}, "notes": ["The parameters are for atoms at rest. Velocities are for the γ ray of 89.4 keV. The coupling is eQVzz, for the excited level's tabulated quadrupole moment Q of +231 mb (Stone, IAEA, INDC(NDS)-0833, 2021).", "The isomer shift is against Ru metal, from the density at the nucleus by a straight line that is fitted to the measured shifts of 11 sites. Four of those are complex ions, which we calculated in salts of our own choice. We haven't compared this nucleus's calculated couplings with measured ones.", "The remaining notes are on the crystal's structure and ground state.", "The gap in r²SCAN is typically 20 to 30% too narrow, by our tests."], "values": {"sites": {"Ru": {"isomer_shift_mm_per_s": -0.11, "quadrupole_coupling_mm_per_s": 0.01, "Vzz_1e21_V_per_m2": 0.07, "asymmetry": 0, "Vzz_axis": "along c"}}}, "structure": {"cell": {"a": 4.676, "c": 10.605}, "sites": [["Li", "2b", 0, 0, 0.25], ["Mg", "4f", "1/3", "2/3", 0.0755], ["Ru", "2a", 0, 0, 0], ["H", "2c", "1/3", "2/3", 0.25], ["H", "12k", 0.1658, 0.3316, 0.5951]], "relaxed_in": "r²SCAN", "starting_structure": "a measured one, of the deuterated compound, from the Crystallography Open Database"}, "ground_state": {"method": "r²SCAN", "program": "dft", "energy_above_hull_meV_per_atom": 0, "magnetic_order": "none"}, "notes_on_the_results": {"notes": ["By Löwdin's projections, Ru's d orbitals hold 7.86 electrons, and dxy + dx²−y² − (dxz + dyz)/2 − dz² is +0.04, with z along the axis of Vzz. These counts move charge from anions to cations, so they compare only between sites with like neighbours, and to about 0.03 electron. A positive imbalance makes Vzz more positive, but uneven p orbitals, which aren't counted, often outweigh it."]}, "run_times": {"this_property": ["r²SCAN single point with electric field gradients (22 atoms, 256 k-points): 7 s on 4 vCPUs (AMD EPYC).", "r²SCAN single point (22 atoms, 256 k-points): 16 s on 4 vCPUs (AMD EPYC).", "Together these used 92 vCPU-seconds."]}}